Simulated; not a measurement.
{"formula": "Sr2RhAgC", "space_group": "P4/mmm", "property": "orbital make-up of the electronic states", "method": {"name": "r²SCAN, with Löwdin's projections of the states", "program": "our DFT code", "known_error": "In our tests on 61 crystals, our DFT code and VASP agreed within 0.05 eV on a centre and 1 point on a share nine times in ten, but another choice of orbitals often changes a share by 10 to 60% of itself, and typically moves a centre by 0.1 eV, or by 0.3 for an early metal's d and 0.7 for a metal's p."}, "notes": ["Our DFT code projects the states on free atoms' orbitals, made orthogonal by Löwdin's method, and our own script averages over energy, so counts and shares are approximate.", "A shell's centre is the mean energy of the middle 80% of its filled states, over all its element's atoms, and its marks are the means around their 10% and 90% points. Its count includes its share of the bonds, so a formally empty shell has one too.", "Energies are from the Fermi level, and states are counted down to −12 eV, or −17 for C 2p. A shell may have gaps between its marks, so its centre is a mean and needn't be a level. Weight in a distant band can pull a mark far out, and the centre too.", "Densities of states are of both spins, and are converged to about 5%, except beside narrow peaks and in dips. Those at the Fermi level are averaged over about 0.1 eV, so beside a steep edge they take in its tail.", "The rest of the states lies in shells that aren't named, such as most elements' outer s, or in no orbital, as between the atoms. Most metals' empty p shells aren't projected on, so their neighbours' counts and shares take in part of that weight.", "The empty d shell of Sr is projected on for the shares, and not for the counts.", "The d shell of Sr is wide enough to take in part of the neighbours' states, so its weight at the Fermi level can be too high."], "structure": {"cell": {"a": 5.51, "c": 3.854}, "sites": [["Sr", "2e", 0, 0.5, 0.5], ["Rh", "1a", 0, 0, 0], ["Ag", "1c", 0.5, 0.5, 0], ["C", "1b", 0, 0, 0.5]], "relaxed_in": "r²SCAN", "starting_structure": "a calculated one from the Alexandria database"}, "values": {"filled_shells": {"Rh 4d": {"electrons_per_atom": 8.3, "centre_eV": -2.44, "lower_mark_eV": -4.9, "upper_mark_eV": -1.3}, "Ag 4d": {"electrons_per_atom": 9.9, "centre_eV": -4.79, "lower_mark_eV": -4.9, "upper_mark_eV": -4.6}, "C 2p": {"electrons_per_atom": 3.5, "centre_eV": -2.71, "lower_mark_eV": -5.0, "upper_mark_eV": -0.6}}, "states_at_the_fermi_level_per_eV_per_atom": 0.32, "mean_states_per_eV_per_atom_in_ranges_from_the_fermi_level": {"−1.5 to 0 eV": 0.5, "−0.3 to 0 eV": 0.3, "0 to 0.3 eV": 0.39, "0 to 1.5 eV": 0.4}, "shares_at_the_fermi_level_percent": {"Sr 4d": 43, "Rh 4d": 19, "C 2p": 18, "Ag 4d": 1, "the rest": 20}, "states_at_the_fermi_level_per_eV_per_atom_of_its_element": {"Sr 4d": 0.34, "Rh 4d": 0.3, "Ag 4d": 0.014, "C 2p": 0.28}}, "ground_state": {"method": "r²SCAN", "program": "our DFT code", "energy_above_hull_meV_per_atom": 81, "magnetic_order": "none"}, "notes_on_the_results": {"notes": ["Within 1.5 eV of the Fermi level the density of states, per eV and atom and averaged over about 0.1 eV, is highest (0.73) at −1.30 eV. Within 1.5 eV of the Fermi level it is lowest (0.28) at +1.10 eV."]}, "run_times": {"this_property": ["Our DFT code, r²SCAN single point with density of states, 2 runs (5 atoms, 441 k-points, 2,448-point k-mesh for the density of states): 56 to 57 s each on 4 vCPUs (Intel Xeon).", "Of these, the runs added for the analysis of the shells (methods run: r²SCAN) used 3.7 vCPU-minutes.", "Of these, the runs added for the analysis of the Fermi level (methods run: r²SCAN) used 3.8 vCPU-minutes.", "A calculation may also rest on runs that weren't added for it."]}}